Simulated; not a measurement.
{"formula": "Cr32N3", "space_group": "P2/m", "property": "Bader charges", "method": {"name": "r²SCAN, with Bader's analysis of the density", "program": "our DFT code", "known_error": "In our tests on over 100 crystals, our DFT code's and VASP's mean charges of an element differed by 0.01 e in the median, and by about 0.3 e at most, in perchlorates, where our DFT code's match a calculation with all the electrons."}, "notes": ["Sites are numbered by element in the order of the structure's list, and are given only where an element's atoms differ by 0.05 e or more.", "A Bader charge is not an oxidation state: in a salt it's usually smaller, and in an alloy it also counts how the atoms share the space.", "Our own script averages the atoms' charges, and gives any maximum of the density on a bond between two like atoms of a non-metal or metalloid to those atoms.", "Electrons between the atoms, as in an electride, count as an atom's unless the density has a maximum there.", "The remaining notes are on the crystal's structure and ground state.", "r²SCAN can give a metal moments that are too large, or that the real one lacks, and can choose the wrong order.", "r²SCAN's large moments on Cr made several metals' volumes over 5% too large in our tests.", "r²SCAN puts the magnetic metals Cr, Fe and Co too low in energy beside many of their compounds, so this crystal's energy above the hull may be too high."], "structure": {"cell": {"a": 8.568, "b": 2.949, "c": 17.133, "beta": 91.23}, "sites": [["Cr", "2m", 0.1072, 0, 0.8132], ["Cr", "2m", 0.1246, 0, 0.3173], ["Cr", "2m", 0.1271, 0, 0.5644], ["Cr", "2m", 0.1614, 0, 0.0797], ["Cr", "2m", 0.3768, 0, 0.6918], ["Cr", "2m", 0.3672, 0, 0.9423], ["Cr", "2m", 0.3718, 0, 0.4418], ["Cr", "2m", 0.3985, 0, 0.1959], ["Cr", "2n", 0.1073, 0.5, 0.9446], ["Cr", "2n", 0.1203, 0.5, 0.4415], ["Cr", "2n", 0.1192, 0.5, 0.6882], ["Cr", "2n", 0.1367, 0.5, 0.1937], ["Cr", "2n", 0.334, 0.5, 0.8281], ["Cr", "2n", 0.3533, 0.5, 0.3283], ["Cr", "2n", 0.3757, 0.5, 0.5627], ["Cr", "2n", 0.3882, 0.5, 0.0654], ["N", "1a", 0, 0, 0], ["N", "2n", 0.4883, 0.5, 0.7489]], "relaxed_in": "r²SCAN", "starting_structure": "a guess, made by putting other elements into another crystal's structure, and relaxing or resizing it with learned potentials"}, "values": {"mean_charges_e": {"Cr": 0.15, "N": -1.64}, "charges_of_unlike_sites_e": {"Cr1": 0.0, "Cr2": -0.02, "Cr3": 0.01, "Cr4": 0.18, "Cr5": 0.57, "Cr6": 0.01, "Cr7": -0.02, "Cr8": 0.61, "Cr9": 0.62, "Cr10": 0.07, "Cr11": 0.03, "Cr12": 0.01, "Cr13": 0.19, "Cr14": 0.16, "Cr15": 0.03, "Cr16": 0.01}, "mean_basin_volumes_Å3": {"Cr": 12.7, "N": 9.1}}, "ground_state": {"method": "r²SCAN", "program": "our DFT code", "energy_above_hull_meV_per_atom": 87, "magnetic_order": "ferrimagnetic"}, "run_times": {"this_property": ["Our DFT code, r²SCAN single point with Bader charges (35 atoms, 216 k-points, spin-polarised): 11 min on 16 vCPUs (Intel Xeon)."]}}